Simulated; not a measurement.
{"formula": "Y2Zr2N3", "space_group": "C2/m", "property": "barrier to an atom's migration", "of": {"atom": "N", "mechanism": "vacancy", "path": "the easiest that leads in all three directions"}, "method": {"name": "r²SCAN in a supercell, on paths from nudged elastic bands in the learned potential PET-MAD", "program": "The DFT code, with UPET 0.3.1 and ASE 3.30 for the paths"}, "notes": ["The barrier is the least energy, above the lowest form of one isolated vacancy, at which the hops that were found join into one network in three directions. The energy to make the vacancy, its binding to other defects, and zero-point motion are left out.", "The supercell has 56 atoms and repeats every 8.9 Å, with the crystal's lattice held. The vacancy is neutral, since the crystal is a metal.", "The potential's own values and the size corrections come from structures that the learned potential PET-MAD relaxed and DFT didn't. The potential was trained on r²SCAN.", "Each energy has its own size correction, for the strain between the defect and its periodic copies, which the potential finds in a cell of 280 atoms.", "The limiting hop is that of DFT's path, and needn't be the one that sets the potential's own barrier.", "An element's sites are numbered in the order in which the structure lists them.", "Fixed settings of the search for hops, unless a run says otherwise: BFGS relaxes the defect's forms to 0.015 eV/Å or for 150 steps, whichever comes first. A band starts with 5 to 9 images between its ends, and has springs of 1 eV/Å² and the improved tangent. FIRE moves it to 0.3 eV/Å or for 25 steps, and then, with its top image climbing and looser limits for the others, to 0.04 eV/Å or for 80 steps. A band that passes a resting place is split there. A top image that hasn't settled is then moved on its own, by BFGS. A hop is given up if its ends relax to other places, if over 0.12 eV/Å is left on its top image, or if an atom jumps over 2.2 Å between images. In a larger cell BFGS relaxes each form and saddle to 0.01 eV/Å or for 110 steps, with a saddle kept from moving along its band. Any band still running 120 minutes into the search is stopped, and so is any relaxation at 180 minutes.", "Fixed settings of DFT's correction of a hop: it takes up to 10 quasi-Newton steps, which start from the potential's force constants and move no atom over 0.2 Å. They end once the next is predicted to change the energy by under 0.02 eV, or 0.06 after the last that is allowed, and that change is added. A saddle whose first forces reach 0.15 eV/Å (rms) is also tested by a step off it."], "caution": "Some of these results are doubtful; see the notes after them.", "structure": {"cell": {"a": 11.471, "b": 3.399, "c": 5.756, "beta": 105.05}, "sites": [["Y", "4i", 0.3799, 0, 0.1436], ["Zr", "4i", 0.1407, 0, 0.3518], ["N", "2a", 0, 0, 0], ["N", "4i", 0.2511, 0, 0.7419]], "relaxed_in": "r²SCAN", "starting_structure": "a calculated one from the Alexandria database"}, "values": {"barrier_in_all_three_directions_eV": 3.19, "hops_calculated_in_DFT": [{"between": "N2 and N2", "length_Å": 3.26, "direction": "along ⟨011⟩", "saddle_above_the_lowest_form_eV": 3.04}, {"between": "N2 and N1", "length_Å": 3.57, "direction": "along [1 0 −1]", "saddle_above_the_lowest_form_eV": 3.18}, {"between": "N2 and N1", "length_Å": 3.32, "direction": "along ⟨121⟩", "saddle_above_the_lowest_form_eV": 3.19}, {"between": "N2 and N1", "length_Å": 4.49, "direction": "in the ac plane", "saddle_above_the_lowest_form_eV": 3.62}, {"between": "N2 and N1", "length_Å": 4.93, "saddle_above_the_lowest_form_eV": 3.63}], "neighbours_of_the_moving_atom": {"at_the_limiting_saddle": "1 Zr at 1.93 Å and 2 Y at 2.17 to 2.22 Å", "nearest_other_atom_there": "Zr at 2.34 Å", "nearest_Zr_there_had_they_not_moved": "1.75 Å", "nearest_Zr_when_it_is_on_its_lattice_site": "2 at 2.24 Å"}, "size_correction_in_the_barrier_eV": -0.02, "by_the_learned_potential_alone": {"barrier_in_all_three_directions_eV": 3.24, "energies_along_the_limiting_hop_without_size_correction_eV": [0.0, 0.87, 2.41, 2.97, 2.78, 2.55, 1.93, 0.92, 0.28], "limiting_hop_bows_by_Å": 0.9}}, "ground_state": {"method": "r²SCAN", "program": "dft", "energy_above_hull_meV_per_atom": 43, "magnetic_order": "none"}, "notes_on_the_results": {"notes": ["As the potential relaxes it, without DFT, the vacancy is lowest at N2. It is 0.28 eV higher at N1.", "On the potential's vacancy and saddle, r²SCAN found forces of 0.19 eV/Å (rms). Relaxing them in r²SCAN moved atoms by up to 0.05 Å. That took 1 step for the vacancy and 1 step for the saddle.", "The easiest path, which crosses the crystal along b, takes 2.88 eV, by a calculation that rests partly on structures which only the potential relaxed.", "The potential's own barrier is rough, as any over 3 eV is, since a potential learns few cells that are so squeezed. To the potential this lattice is squeezed, with a mean pressure of 2.9 GPa, which can shift its own values.", "In the supercell the potential has 2.62 eV for the saddle that limits its own easiest path, and on the same structures, with no atom moved, a second potential, PET-OMat, has 2.68 eV.", "The search follows a limited number of forms and hops, and can miss a lower path. Of 8 candidate hops, 7 were followed to a saddle."]}, "run_times": {"this_property": ["The learned potential PET-MAD, relaxations and nudged elastic bands for a vacancy's hops (55 atoms, at least 7 paths, minima and saddles relaxed again with 279 atoms): 6.8 min on 16 vCPUs (AMD EPYC).", "The learned potential PET-MAD, finite-difference Hessian to precondition DFT's steps, 6 runs (55 atoms): 33 to 62 s each on 4 vCPUs, summing to 4.7 min.", "r²SCAN single point, 20 runs (55 atoms, 63 k-points): 63 s to 3.6 min each on 16 vCPUs, summing to 44 min.", "Together these used 14 vCPU-hours."]}}